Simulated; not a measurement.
{"material": "amorphous As₂₃Se₄₁Te₃₆", "family": "selector and phase-change alloys", "design": {"base": "Se", "second": "As", "second_percent": 23, "third": "Te", "third_percent": 36, "fourth": null, "fourth_percent": 0}, "nominal_atomic_percent": {"As": 23.0, "Se": 41.0, "Te": 36.0}, "method": "One cell of this glass, which learned potentials quenched from the melt and DFT then relaxed. One cell's values scatter about the glass's. The melts were cooled under a load, which was chosen to bring six trial glasses near their measured densities. So fast a quench leaves more disorder than a real glass has, and the composition may really crystallise or unmix. VASP then calculated the cells in r²SCAN+rVV10 at one k-point, without spin. A cell counts as relaxed if no force is over 0.15 eV/Å. A learned potential proposes how the ions follow a strain or a field, and directions in which it slides are pinned. That can leave one cell's modulus a fifth too high. The moduli are Voigt's averages, an upper bound. Neighbours are counted within 0.4 Å of the sum of their covalent radii but not across four-membered rings, and their means are over the atoms. The mean bond length averages each kind of bond's median. The formation energy is from the elements' crystals and molecules, whose runs had their own cutoff and k-meshes, with no correction. The electrons' responses are plain r²SCAN's. The spectrum is of independent electrons on a finer mesh, with the empty bands raised by HSE06's shift. Tauc's line is fitted where α is 100,000 to 400,000 per cm. The index is at 1550 nm, from that spectrum alone. The index leaves out the defects' absorption, below the Tauc gap or under 0.25 eV in r²SCAN. A nearly gapless cell's index can be a fifth from the others'.", "check_against_measurements": {"summary": "Against measurements on chalcogenide films and glasses, this method's mean error, and its root-mean-square error in a change, were: density 3% low and 4% (32 cases, and 1 with no value); Young's modulus 14% low and 20% (32 cases); index 7% high and 11% (18 cases); dielectric constant κ 4% high and 24% (8 cases, and 2 with no value); Tauc gap 22% low and 29% (27 cases). Over amorphous materials of all sorts, they were 1% high and 2% for 50 bond lengths, and 1% high and 13% for 53 coordination numbers. Between like materials the Tauc gap did no better than predicting no change. There were too few cases to judge dielectric constant κ. No formation energy or thermal conductivity was compared.", "properties": {"density": {"bar": "met", "least_change_taken_as_resolved": "10%"}, "Young's modulus": {"bar": "missed, with an error in a change of 20%, against a bar of 13% and 44% for predicting no change", "least_change_taken_as_resolved": "22%"}, "refractive index": {"bar": "missed, with an error in a change of 11%, against a bar of 3.5% and 22% for predicting no change", "least_change_taken_as_resolved": "13%"}, "mean bond length": {"bar": "missed, with an error in a change of 2.7% among films, against a bar of 2% and 22% for predicting no change", "least_change_taken_as_resolved": "4%"}, "mean coordination number": {"bar": "missed, with an error in a change of 13% (15% among films), against a bar of 10% and 69% for predicting no change", "least_change_taken_as_resolved": "17%"}}, "failed": {"Tauc gap, between like materials": "an error in a change of 29%, against a bar of 9% and 24% for predicting no change"}}, "atoms_in_the_cell": {"As": 24, "Se": 42, "Te": 37}, "density_g_per_cm3": 4.984, "youngs_modulus_gpa": 18.244, "mean_coordination": 2.291, "mean_bond_length_angstrom": 2.563, "formation_energy_ev_per_atom": 0.044, "refractive_index": 3.841, "tauc_gap_ev": 0.854, "bulk_modulus_gpa": 14.228, "shear_modulus_gpa": 7.092, "hse06_gap_between_levels_at_gamma_ev": 0.314, "failures": ["It gave no response to a field. Its gap in r²SCAN is under 0.25 eV, which is too narrow for a finite field."], "structure_from_the_learned_potential": {"cubic_cell_side_angstrom": 14.747, "positions_angstrom": {"As": [[3.355, 2.562, 1.654], [8.02, 10.17, 9.36], [5.398, 9.365, 4.961], [5.713, 12.007, 11.389], [3.558, 6.722, 10.411], [10.133, 0.15, 6.849], [12.251, 12.511, 13.831], [6.722, 14.678, 4.566], [6.749, 5.613, 11.741], [0.513, 1.526, 8.844], [3.011, 3.295, 11.991], [10.185, 3.792, 5.016], [14.719, 10.663, 14.66], [13.946, 3.048, 12.176], [3.11, 10.548, 1.868], [9.12, 2.156, 12.936], [0.079, 9.837, 8.536], [2.655, 7.524, 7.386], [11.49, 1.575, 10.065], [9.002, 12.391, 11.857], [12.563, 9.052, 10.282], [2.834, 10.226, 10.526], [9.591, 10.1, 2.466], [5.785, 0.823, 12.054]], "Se": [[1.073, 12.371, 13.265], [13.916, 8.824, 13.298], [11.366, 12.786, 11.58], [9.382, 7.714, 2.854], [7.22, 3.001, 14.162], [10.918, 9.254, 8.503], [13.844, 12.587, 2.776], [3.919, 10.944, 12.593], [7.045, 7.094, 9.775], [4.174, 4.5, 0.39], [11.575, 0.878, 1.914], [2.23, 9.86, 7.471], [11.637, 9.916, 1.267], [1.767, 8.147, 11.163], [1.233, 6.789, 5.512], [4.783, 14.04, 10.457], [8.114, 6.645, 13.436], [9.006, 0.806, 4.823], [2.048, 4.788, 10.361], [6.249, 9.384, 1.451], [8.528, 9.927, 11.745], [5.635, 10.666, 9.392], [10.446, 2.295, 7.896], [1.974, 9.316, 0.148], [10.492, 13.496, 0.338], [13.863, 11.143, 6.744], [4.766, 6.787, 12.5], [5.018, 2.725, 10.749], [8.08, 0.727, 11.229], [3.569, 1.196, 14.455], [14.099, 6.95, 2.554], [4.963, 7.897, 6.873], [12.965, 6.733, 10.203], [13.574, 5.354, 13.663], [2.286, 12.79, 1.326], [0.708, 11.45, 10.257], [8.294, 9.881, 0.441], [12.95, 3.477, 10.023], [8.717, 12.54, 9.451], [9.36, 3.811, 11.205], [11.599, 5.699, 4.86], [12.295, 1.704, 13.081]], "Te": [[1.371, 1.214, 11.366], [12.516, 0.043, 5.645], [0.646, 0.919, 3.637], [14.172, 14.323, 13.77], [4.322, 11.764, 5.517], [11.358, 9.182, 12.714], [11.628, 11.645, 7.9], [6.487, 6.92, 2.439], [7.695, 5.049, 6.215], [7.779, 10.077, 5.821], [9.413, 7.75, 5.438], [11.477, 13.328, 3.121], [12.269, 6.717, 0.92], [2.034, 14.592, 7.55], [5.366, 14.164, 0.759], [7.577, 1.043, 1.134], [10.314, 6.116, 12.164], [0.088, 4.9, 6.855], [1.845, 9.878, 4.058], [6.168, 3.644, 3.768], [3.922, 4.833, 4.76], [12.431, 2.402, 3.931], [0.798, 3.236, 1.536], [9.075, 6.134, 8.571], [2.956, 14.193, 3.414], [13.793, 9.805, 2.966], [12.488, 6.218, 7.486], [4.232, 3.695, 7.547], [6.343, 13.225, 6.748], [9.134, 4.148, 2.582], [2.524, 1.981, 5.816], [7.35, 12.933, 2.708], [13.371, 14.529, 9.339], [6.799, 2.727, 7.529], [1.285, 5.306, 14.328], [11.461, 3.928, 1.082], [3.723, 6.451, 1.979]]}}, "structure_relaxed_by_dft": {"cubic_cell_side_angstrom": 14.854, "positions_angstrom": {"As": [[3.206, 2.722, 1.517], [8.168, 10.332, 9.555], [5.363, 9.822, 5.179], [5.649, 12.0, 11.558], [3.47, 6.612, 10.307], [10.457, 0.24, 6.959], [12.307, 12.646, 14.209], [7.022, 0.124, 4.815], [6.74, 5.714, 11.578], [0.507, 1.351, 8.922], [3.009, 3.206, 12.023], [10.332, 4.064, 5.141], [14.828, 10.707, 14.677], [14.093, 3.033, 12.296], [3.112, 10.45, 1.662], [9.198, 2.185, 13.083], [14.844, 9.871, 8.381], [2.583, 7.665, 7.277], [11.604, 1.56, 10.222], [8.955, 12.529, 12.184], [12.708, 9.079, 10.34], [2.773, 10.105, 10.42], [9.733, 10.275, 2.355], [5.868, 0.776, 12.176]], "Se": [[0.76, 12.488, 13.132], [13.964, 8.829, 13.415], [11.31, 13.074, 12.031], [9.379, 7.965, 2.976], [7.298, 3.031, 14.334], [10.973, 9.334, 8.651], [13.708, 12.546, 2.499], [3.666, 10.984, 12.485], [7.241, 7.327, 9.757], [4.113, 4.647, 0.3], [11.959, 1.2, 2.077], [2.006, 9.962, 7.022], [11.696, 9.809, 1.092], [1.685, 8.02, 11.1], [1.234, 6.648, 5.475], [4.901, 14.087, 10.571], [7.979, 6.615, 13.432], [9.37, 0.855, 4.882], [2.054, 4.584, 10.278], [6.243, 9.618, 1.394], [8.622, 10.044, 11.936], [5.76, 10.635, 9.604], [10.656, 2.385, 7.99], [1.926, 9.276, 14.824], [10.45, 13.484, 0.627], [13.726, 11.307, 6.816], [4.692, 6.747, 12.377], [5.058, 2.629, 10.843], [8.168, 0.808, 11.318], [3.55, 1.177, 14.575], [14.122, 6.993, 2.351], [4.921, 8.045, 6.794], [13.025, 6.729, 10.324], [13.605, 5.499, 13.549], [2.28, 12.695, 1.159], [0.735, 11.406, 10.125], [8.347, 9.872, 0.403], [13.129, 3.411, 10.094], [8.771, 12.743, 9.789], [9.392, 3.817, 11.315], [11.727, 5.956, 4.944], [12.383, 1.704, 13.114]], "Te": [[1.402, 1.096, 11.435], [12.914, 0.103, 5.856], [0.908, 0.628, 3.576], [14.285, 14.449, 14.109], [4.611, 12.187, 6.353], [11.463, 9.322, 12.721], [11.597, 11.772, 8.215], [6.343, 7.165, 2.501], [7.914, 5.227, 6.275], [7.848, 10.269, 5.948], [9.533, 8.038, 5.526], [11.505, 13.484, 3.125], [12.249, 6.707, 0.814], [2.047, 14.482, 7.678], [5.314, 14.423, 1.126], [7.614, 1.087, 1.202], [10.262, 6.116, 12.265], [0.072, 4.918, 6.964], [1.793, 9.883, 3.827], [6.355, 3.824, 3.66], [4.036, 4.66, 4.794], [12.813, 2.368, 4.214], [0.662, 3.286, 1.105], [9.264, 6.179, 8.688], [2.933, 13.609, 3.483], [13.832, 9.755, 2.866], [12.609, 6.291, 7.596], [4.426, 3.624, 7.491], [6.812, 13.605, 7.083], [9.337, 4.279, 2.67], [2.613, 1.639, 5.817], [7.34, 13.132, 2.994], [13.428, 14.52, 9.543], [7.074, 2.841, 7.562], [1.165, 5.496, 14.303], [11.606, 3.8, 1.156], [3.681, 6.573, 1.965]]}}, "run_times": ["melt and quench on a learned NEP in LAMMPS, and an anneal on PET-MAD-S 1.6, 6 runs (97 to 103 atoms): 1,157 to 1,268 s each on 4 vCPUs (AMD EPYC).", "r²SCAN+rVV10 relaxation in VASP, 6 runs (97 to 103 atoms): 978 to 2,328 s each on 16 vCPUs (AMD EPYC, Intel Xeon).", "r²SCAN response to a field in VASP, 2 runs (97 to 103 atoms): 3,105 to 10,601 s each on 16 vCPUs (AMD EPYC).", "r²SCAN+rVV10 force constants in VASP (97 atoms): 567 s on 16 vCPUs (AMD EPYC).", "r²SCAN+rVV10 elastic constants in VASP, 6 runs (97 to 103 atoms): 816 to 2,480 s each on 16 vCPUs (AMD EPYC, Intel Xeon).", "HSE06 levels in VASP, 4 runs (97 to 103 atoms): 149 to 332 s each on 16 vCPUs (AMD EPYC).", "r²SCAN optical spectrum in VASP, 4 runs (97 to 103 atoms): 555 to 910 s each on 16 vCPUs (AMD EPYC).", "r²SCAN response to a field in VASP, with no result, 2 runs: 107 to 174 s each on 16 vCPUs (AMD EPYC)."]}